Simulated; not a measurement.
{"formula": "Rb2MoO4", "space_group": "C2/m", "property": "large polarons", "method": {"name": "r²SCAN, by Fröhlich's model and Feynman's solution of it, from the band masses, the Born charges and the vibrations at Γ", "program": "dft", "known_error": "In our tests on six simple semiconductors and halides, the electrons' coupling lay within 20% of the value that follows from measurements in five (listed by Devreese, arXiv:cond-mat/0004497) and was half of it in CuCl (whose measured phonon we took from memory), and holes, edges of d or f bands and compounds of Pb, Bi or Po weren't tested."}, "notes": ["Masses are in electron masses, at the polar phonons' energy from each band edge, and α is the Fröhlich coupling. The model leaves out short-range forces, which can trap a carrier whatever its α.", "Here k is in the reciprocal vectors of the cell that is given.", "The remaining notes are on the crystal's structure and ground state.", "In a wide-gap oxide of Ti, V, Nb, Ta, Mo or W, the gap in r²SCAN is typically 0 to 15% below the measured edge of absorption, by our tests."], "caution": "Some of these results are doubtful; see the notes after them.", "structure": {"cell": {"a": 12.849, "b": 6.233, "c": 7.853, "beta": 115.66}, "sites": [["Rb", "4i", 0.012, 0, 0.2381], ["Rb", "4i", 0.3441, 0, 0.2547], ["Mo", "4i", 0.3258, 0, 0.7783], ["O", "4i", 0.1754, 0, 0.6282], ["O", "4i", 0.4093, 0, 0.6483], ["O", "8j", 0.1421, 0.2682, 0.078]], "relaxed_in": "r²SCAN", "starting_structure": "a measured one from the Crystallography Open Database"}, "values": {"electron_frohlich_coupling": 8.85, "electron_polaron_binding_meV": null, "electron_polaron_mass_m_e": null, "hole_frohlich_coupling": 11.2, "hole_polaron_binding_meV": null, "hole_polaron_mass_m_e": null, "mean_longitudinal_polar_phonon_meV": 27}, "ground_state": {"method": "r²SCAN", "program": "dft", "energy_above_hull_meV_per_atom": 0, "magnetic_order": "none"}, "notes_on_the_results": {"notes": ["ε∞ is 2.60 and ε₀ is 6.37, and 1/ε∞ − 1/ε₀, as a mean over directions, is 0.225. The longitudinal polar modes that screen most lie between 10 and 111 meV. One mean stands for them only roughly.", "Electrons, at the zone-boundary point k = (0, 0, 0.5): the conductivity mass is 2.3, and α uses ⟨√m⟩² = 2.8. Summed over the polar modes, α is 8.85, and with a mean phonon of 28 meV the length √(ħ/2mω) is 7.0 Å. The polaron is bound by 312 meV, and its mass is 410. With the band's anisotropy, the coupling is taken to add to the polaron's mass as α = 10.93 would in a round band. By direction and band, the masses run from about 1.6 to 15 or more, so one mass stands for them only roughly. The polaron's binding and mass count as no value, since so strongly coupled a carrier may well trap itself and hop, which a large polaron's model doesn't describe. Another valley at a point near k = (0, 0.53, 0), 0.11 eV further from the gap, is left out.", "Holes, at the zone-boundary point k = (1, 0, −0.5): the conductivity mass is 4.0, and α uses ⟨√m⟩² = 4.1. Summed over the polar modes, α is 11.22, and with a mean phonon of 27 meV the length √(ħ/2mω) is 5.8 Å. The polaron is bound by 442 meV, and its mass is 880. The polaron's binding and mass count as no value, since so strongly coupled a carrier may well trap itself and hop, which a large polaron's model doesn't describe."]}, "run_times": {"this_property": ["r²SCAN DFPT Γ-point phonons, permittivity and Born charges with their ground state (14 atoms, 36 k-points, further k-points of its own for the field's response): 25 s on 16 vCPUs (AMD EPYC).", "r²SCAN single point with band energies, 2 runs (14 atoms, 36 k-points, bands at 105 k-points): 12 to 13 s each on 16 vCPUs (AMD EPYC).", "r²SCAN single point with band energies, 3 runs (14 atoms, 36 k-points): from 8 s (bands at 8 k-points) to 11 s (bands at 15 k-points) on 4 vCPUs (AMD EPYC), summing to 29 s.", "Together these used 15 vCPU-minutes."]}}